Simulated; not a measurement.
{"series": "Ru(CH3NC(CH3)NCH2)(Me-amd)* (Me-amd is N,N'-dimethylacetamidinate, C4H9N2), on the clean faces of conductors", "what_changes": "the face", "about": "These values are gathered from the members' own records, and the series may have further members that aren't given here. A pair of members is compared in the methods that have both. The methods disagree on it if two put it in opposite orders, each by more than any stated margin, and it's otherwise too close to tell if one is within that margin. Signs are counted likewise. A percentage is null where the mean size is within the margin. Agreement between methods doesn't show that they're right.", "quantities": [{"quantity": "the energy of Ru(solid) + 8 CH4(g) + 4 NH3(g) → Ru(CH3NC(CH3)NCH2)(Me-amd)* + 13.5 H2(g), in eV", "methods_and_checks": ["Plane-wave PAW DFT. rev-vdW-DF2 made the structures and vibrations, from starts that learned potentials proposed, and r²SCAN+rVV10, optB88-vdW and RPBE are single points on those structures. optB88-vdW is close kin to rev-vdW-DF2, so their agreement shows little, and RPBE has no dispersion, so it binds large fragments too weakly. A star marks what is adsorbed. Each fragment is alone in its cell on a clean face, where a film that grows is crowded and rough. Energies are electronic, with no zero-point energy unless they say so. Against 9 binding energies of H, O and small molecules on Ru, Rh and Ir, derived from measurements, the mean absolute error was 0.33 eV (29% of the mean size) in rev-vdW-DF2, 0.49 (43%) in r²SCAN+rVV10, 0.33 (29%) in optB88-vdW and 0.29 (25%) in RPBE. In rev-vdW-DF2, all of them were too strong. RPBE's error is mostly that of NH₃ and two alkanes, which it binds too weakly or not at all. In rev-vdW-DF2, 7 differences between them of over 0.2 eV (0.61 on average) were 25% off, and 100% had the right sign. So rev-vdW-DF2 missed our pass mark (0.2 eV and 25%, with differences under 50% off and 85% right in sign). Trends between faces are barely tested. No measured case had a halogen, a precursor or a large ligand, or was on Mo or a compound. In all 26 whole reactions that were checked against tabulated enthalpies (of metal halides, carbonyls and RuO₄), all four methods put the way from the gaseous precursor to the film too far uphill, by a mean 1.6 to 1.9 eV a molecule (47% to 57% of the mean size). Their spread doesn't show this error, and how it's shared among the steps is unknown."], "members": [{"member": "CsCl-type RuSi(110)", "rev-vdW-DF2": 7.99, "r²SCAN+rVV10": 9.06, "optB88-vdW": 7.79, "RPBE": 12.32}, {"member": "Ru(0001)", "rev-vdW-DF2": 6.67, "r²SCAN+rVV10": 7.54, "optB88-vdW": 6.58, "RPBE": 11.91}, {"member": "Ru(10-11)", "rev-vdW-DF2": 5.43, "r²SCAN+rVV10": 6.18, "optB88-vdW": 5.4, "RPBE": 10.66}, {"member": "Ru(10-15)", "rev-vdW-DF2": 5.29, "r²SCAN+rVV10": 6.0, "optB88-vdW": 5.08, "RPBE": 9.69}, {"member": "RuAl(100)", "rev-vdW-DF2": 6.68, "r²SCAN+rVV10": 7.97, "optB88-vdW": 6.29, "RPBE": 10.54}, {"member": "RuAl(110)", "rev-vdW-DF2": 6.76, "r²SCAN+rVV10": 7.68, "optB88-vdW": 6.64, "RPBE": 11.32}], "agreement": {"margin": 0.05, "all methods but RPBE": {"on_each_member's_sign": {"agree": 6, "disagree": 0}, "on_each_pair's_order": {"agree": 13, "disagree": 2}}, "all methods": {"on_each_member's_sign": {"agree": 6, "disagree": 0}, "on_each_pair's_order": {"agree": 11, "disagree": 4}}, "r²SCAN+rVV10 against rev-vdW-DF2": {"on_each_member's_sign": {"agree": 6, "disagree": 0}, "on_each_pair's_order": {"agree": 13, "disagree": 1, "too_close_to_tell": 1}, "mean_difference": 0.935, "mean_absolute_difference_as_percent_of_the_mean_size": 14.5, "mean_absolute_difference_in_changes_between_members_as_percent_of_their_mean_size": 22.3}, "optB88-vdW against rev-vdW-DF2": {"on_each_member's_sign": {"agree": 6, "disagree": 0}, "on_each_pair's_order": {"agree": 14, "disagree": 0, "too_close_to_tell": 1}, "mean_difference": -0.173, "mean_absolute_difference_as_percent_of_the_mean_size": 2.7, "mean_absolute_difference_in_changes_between_members_as_percent_of_their_mean_size": 12.8}, "RPBE against rev-vdW-DF2": {"on_each_member's_sign": {"agree": 6, "disagree": 0}, "on_each_pair's_order": {"agree": 12, "disagree": 2, "too_close_to_tell": 1}, "mean_difference": 4.6, "mean_absolute_difference_as_percent_of_the_mean_size": 71.1, "mean_absolute_difference_in_changes_between_members_as_percent_of_their_mean_size": 55.8}}}]}